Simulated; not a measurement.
{"series": "XPS lines: A vacancy of O, in a stack of amorphous Al₂O₃ between Mo(110) electrodes with 6.2 more O per nm², by its depth", "what_changes": "its depth. The atom with the hole differs too, as each member says", "about": "These values are gathered from the members' own records, and the series may have further members that aren't given here. A pair of members is compared in the methods that have both. The methods disagree on it if two put it in opposite orders, each by more than any stated margin, and it's otherwise too close to tell if one is within that margin. Signs are counted likewise. A percentage is null where the mean size is within the margin. Agreement between methods doesn't show that they're right.", "quantities": [{"quantity": "the change that the defect makes in an atom's Al 2p binding energy, in eV", "methods_and_checks": ["XPS binding energies by ΔSCF in VASP 6.6.1, with plane waves to 420 eV and PAW potentials, in the meta-GGA r²SCAN, the meta-GGA LAK and the GGA PBEsol, each self-consistent. A binding energy is the total energy with one core electron taken from one atom, less the ground state's, with the atoms held. The valence electrons relax about the hole. The hole is spherical and has no spin, and the other core electrons are frozen, so there are no multiplets, spin–orbit splittings, satellites or widths. The structures were relaxed beforehand in our DFT code's r²SCAN. The runs have the one k-point (¼, ¼, 0), 0.2 eV of Gaussian smearing and no spin. The electron goes to the Fermi level, so the cell stays neutral. The hole's periodic images are removed by this study's own model of a Gaussian charge between grounded plates, with the oxide's calculated optical permittivity. The metal's electrons screen the hole, partly on its own atom, whose gain is counted in the bands within about 1 eV of the Fermi level. Holes are made only in the metal and within about 5.5 Å of it, since in so small a cell a further one and its images can pull the oxide's conduction band down to the Fermi level. The defect has the lowest form that a search found near its site, from starts that were built by rule or proposed by learned potentials. It's named as it was built, and its bonds show what it became. Only a few of the added and near atoms have a hole. Most near ones were picked for a bond to an added atom or for the largest change of their potential in our DFT code, so they aren't typical. The Fermi level sets its charge. Its own images are removed by that model too, with the static permittivity and a charge that is fitted to the far atoms' levels. Each binding energy is calculated as a difference from the same line in a gas, and put on an absolute scale by the measured Al 2p at 79.33 eV in Al(C₅H₇O₂)₃ (as given in Schaaf, Lawrence Berkeley Laboratory preprint LBL-4176, 1975, on an old scale that is probably about 0.2 eV low). A shift uses no measured value. Against measurements, this study's HSE06 values (r²SCAN's at metals) were off on average by 0.32 eV (28.4%) in 55 shifts of atoms at interfaces or defects (with the right sign in 50 of the 51 of 0.3 eV or more), 0.33 eV (12.1%) in 16 shifts between layers (with the right sign in 16 of the 16 of 0.3 eV or more) and 0.42 eV (42% of a typical shift of 1 eV) in 38 lines counted from another element's or from a metal's Fermi level. Our marks are 25% with nine right signs in ten for each of the first two groups, and 0.5 eV for the third. By those, the first misses. Without GeO₂'s values, whose miss led us to change Ge's PAW file, the first group was 0.29 eV (26.6%) off, and the first misses. 49 more measured values have no calculated one. A measured peak's assignment to a bonding is itself often inferred, and some were measured on another shell, as Ga's and Ge's 3d. As a test of the frozen core, HSE06's shifts between gas molecules were set against all-electron ΔSCF in PySCF: Al 2p was, on average over 2 shifts, 0.15 eV (12%) off. Each value is one atom's, in one small model, and atoms of one bonding differ by a few tenths of an eV in a glass. The core is frozen but for the hole."], "members": [{"member": "a vacancy of O (built at O150), 1.2 Å outside the electrode's outer plane at interface 1: Al113, 2.2 Å from the defect's centre, with bonds to four O and one Mo", "r²SCAN": -0.33, "LAK": -0.34, "PBEsol": -0.29}, {"member": "a vacancy of O (built at O249), 3.7 Å into the amorphous Al₂O₃ from the electrode's outer plane at interface 1: Al111, 1.9 Å from the defect's centre, with bonds to four O", "note": "In r²SCAN, LAK and PBEsol the hole on Al111 with the defect takes much of an electron from the metal, so its line is a well-screened state's, up to about 1 eV under the poorly screened one.", "r²SCAN": -0.63, "LAK": -0.6, "PBEsol": -0.59}, {"member": "a vacancy of O (built at O114), 3.9 Å into the amorphous Al₂O₃ from the electrode's outer plane at interface 2: Al198, 2.1 Å from the defect's centre, with bonds to four O", "note": "With the defect, 8 bonds beyond the defect's own atoms have formed or broken, so the changes include a rearrangement of the stack.", "r²SCAN": 0.29, "LAK": 0.25, "PBEsol": 0.31}, {"member": "a vacancy of O (built at O254), 1.2 Å outside the electrode's outer plane at interface 2: Al198, 1.6 Å from the defect's centre, with bonds to four O and two Mo", "r²SCAN": -0.75, "LAK": -0.82, "PBEsol": -0.61}], "agreement": {"margin": 0.1, "all methods": {"on_each_member's_sign": {"agree": 4, "disagree": 0}, "on_each_pair's_order": {"agree": 5, "disagree": 0, "too_close_to_tell": 1}}, "LAK against r²SCAN": {"on_each_member's_sign": {"agree": 4, "disagree": 0}, "on_each_pair's_order": {"agree": 6, "disagree": 0}, "mean_difference": -0.0225, "mean_absolute_difference_as_percent_of_the_mean_size": 7.5, "mean_absolute_difference_in_changes_between_members_as_percent_of_their_mean_size": 9.6}, "PBEsol against r²SCAN": {"on_each_member's_sign": {"agree": 4, "disagree": 0}, "on_each_pair's_order": {"agree": 5, "disagree": 0, "too_close_to_tell": 1}, "mean_difference": 0.06, "mean_absolute_difference_as_percent_of_the_mean_size": 12.0, "mean_absolute_difference_in_changes_between_members_as_percent_of_their_mean_size": 10.5}}}, {"quantity": "the change that the defect makes in an atom's Mo 3d binding energy, in eV", "methods_and_checks": ["XPS binding energies by ΔSCF in VASP 6.6.1, with plane waves to 420 eV and PAW potentials, in the meta-GGA r²SCAN, the meta-GGA LAK and the GGA PBEsol, each self-consistent. A binding energy is the total energy with one core electron taken from one atom, less the ground state's, with the atoms held. The valence electrons relax about the hole. The hole is spherical and has no spin, and the other core electrons are frozen, so there are no multiplets, spin–orbit splittings, satellites or widths. The structures were relaxed beforehand in our DFT code's r²SCAN. The runs have the one k-point (¼, ¼, 0), 0.2 eV of Gaussian smearing and no spin. The electron goes to the Fermi level, so the cell stays neutral. The hole's periodic images are removed by this study's own model of a Gaussian charge between grounded plates, with the oxide's calculated optical permittivity. The metal's electrons screen the hole, partly on its own atom, whose gain is counted in the bands within about 1 eV of the Fermi level. Holes are made only in the metal and within about 5.5 Å of it, since in so small a cell a further one and its images can pull the oxide's conduction band down to the Fermi level. The defect has the lowest form that a search found near its site, from starts that were built by rule or proposed by learned potentials. It's named as it was built, and its bonds show what it became. Only a few of the added and near atoms have a hole. Most near ones were picked for a bond to an added atom or for the largest change of their potential in our DFT code, so they aren't typical. The Fermi level sets its charge. Its own images are removed by that model too, with the static permittivity and a charge that is fitted to the far atoms' levels. Each binding energy is calculated as a difference from the same line in a gas, and put on an absolute scale by the measured Mo 3d₅/₂ at 233.9 eV in Mo(C₅H₅)₂H₂ (as given in Wiebelhaus, Inorg. Chem.). A shift uses no measured value. Against measurements, this study's HSE06 values (r²SCAN's at metals) were off on average by 0.32 eV (28.4%) in 55 shifts of atoms at interfaces or defects (with the right sign in 50 of the 51 of 0.3 eV or more), 0.33 eV (12.1%) in 16 shifts between layers (with the right sign in 16 of the 16 of 0.3 eV or more) and 0.42 eV (42% of a typical shift of 1 eV) in 38 lines counted from another element's or from a metal's Fermi level. Our marks are 25% with nine right signs in ten for each of the first two groups, and 0.5 eV for the third. By those, the first misses. Without GeO₂'s values, whose miss led us to change Ge's PAW file, the first group was 0.29 eV (26.6%) off, and the first misses. 49 more measured values have no calculated one. A measured peak's assignment to a bonding is itself often inferred, and some were measured on another shell, as Ga's and Ge's 3d. As a test of the frozen core, HSE06's shifts between gas molecules were set against all-electron ΔSCF in PySCF: Mo 3d was, in one shift, 0.33 eV (7%) too large. Each value is one atom's, in one small model, and atoms of one bonding differ by a few tenths of an eV in a glass. The core is frozen but for the hole."], "members": [{"member": "a vacancy of O (built at O150), 1.2 Å outside the electrode's outer plane at interface 1: Mo75, 2.5 Å from the defect's centre, with bonds to eight Mo and one O", "r²SCAN": -0.29, "LAK": -0.28, "PBEsol": -0.28}, {"member": "a vacancy of O (built at O254), 1.2 Å outside the electrode's outer plane at interface 2: Mo8, 2.0 Å from the defect's centre, with bonds to eight Mo, one Al and one O", "r²SCAN": -0.29, "LAK": -0.27, "PBEsol": -0.29}], "agreement": {"margin": 0.1, "all methods": {"on_each_member's_sign": {"agree": 2, "disagree": 0}, "on_each_pair's_order": {"agree": 0, "disagree": 0, "too_close_to_tell": 1}}, "LAK against r²SCAN": {"on_each_member's_sign": {"agree": 2, "disagree": 0}, "on_each_pair's_order": {"agree": 0, "disagree": 0, "too_close_to_tell": 1}, "mean_difference": 0.015, "mean_absolute_difference_as_percent_of_the_mean_size": 5.2, "mean_absolute_difference_in_changes_between_members_as_percent_of_their_mean_size": null}, "PBEsol against r²SCAN": {"on_each_member's_sign": {"agree": 2, "disagree": 0}, "on_each_pair's_order": {"agree": 0, "disagree": 0, "too_close_to_tell": 1}, "mean_difference": 0.005, "mean_absolute_difference_as_percent_of_the_mean_size": 1.7, "mean_absolute_difference_in_changes_between_members_as_percent_of_their_mean_size": null}}}, {"quantity": "the change that the defect makes in an atom's O 1s binding energy, in eV", "methods_and_checks": ["XPS binding energies by ΔSCF in VASP 6.6.1, with plane waves to 420 eV and PAW potentials, in the meta-GGA r²SCAN, the meta-GGA LAK and the GGA PBEsol, each self-consistent. A binding energy is the total energy with one core electron taken from one atom, less the ground state's, with the atoms held. The valence electrons relax about the hole. The hole is spherical and has no spin, and the other core electrons are frozen, so there are no multiplets, spin–orbit splittings, satellites or widths. The structures were relaxed beforehand in our DFT code's r²SCAN. The runs have the one k-point (¼, ¼, 0), 0.2 eV of Gaussian smearing and no spin. The electron goes to the Fermi level, so the cell stays neutral. The hole's periodic images are removed by this study's own model of a Gaussian charge between grounded plates, with the oxide's calculated optical permittivity. The metal's electrons screen the hole, partly on its own atom, whose gain is counted in the bands within about 1 eV of the Fermi level. Holes are made only in the metal and within about 5.5 Å of it, since in so small a cell a further one and its images can pull the oxide's conduction band down to the Fermi level. The defect has the lowest form that a search found near its site, from starts that were built by rule or proposed by learned potentials. It's named as it was built, and its bonds show what it became. Only a few of the added and near atoms have a hole. Most near ones were picked for a bond to an added atom or for the largest change of their potential in our DFT code, so they aren't typical. The Fermi level sets its charge. Its own images are removed by that model too, with the static permittivity and a charge that is fitted to the far atoms' levels. Each binding energy is calculated as a difference from the same line in a gas, and put on an absolute scale by the measured O 1s at 539.9 eV in H₂O (as given in Huang, J. Chem. Theory Comput., 20, 7990, 2024). A shift uses no measured value. Against measurements, this study's HSE06 values (r²SCAN's at metals) were off on average by 0.32 eV (28.4%) in 55 shifts of atoms at interfaces or defects (with the right sign in 50 of the 51 of 0.3 eV or more), 0.33 eV (12.1%) in 16 shifts between layers (with the right sign in 16 of the 16 of 0.3 eV or more) and 0.42 eV (42% of a typical shift of 1 eV) in 38 lines counted from another element's or from a metal's Fermi level. Our marks are 25% with nine right signs in ten for each of the first two groups, and 0.5 eV for the third. By those, the first misses. Without GeO₂'s values, whose miss led us to change Ge's PAW file, the first group was 0.29 eV (26.6%) off, and the first misses. 49 more measured values have no calculated one. A measured peak's assignment to a bonding is itself often inferred, and some were measured on another shell, as Ga's and Ge's 3d. Of the shifts in the first two groups, O's 12 were 0.50 eV (32.1%) off. As a test of the frozen core, HSE06's shifts between gas molecules were set against all-electron ΔSCF in PySCF: O 1s was, on average over 15 shifts, 0.02 eV (1%) off. Each value is one atom's, in one small model, and atoms of one bonding differ by a few tenths of an eV in a glass. The core is frozen but for the hole."], "members": [{"member": "a vacancy of O (built at O150), 1.2 Å outside the electrode's outer plane at interface 1: O227, 2.4 Å from the defect's centre, with bonds to three Al", "r²SCAN": -0.06, "LAK": -0.06, "PBEsol": -0.07}, {"member": "a vacancy of O (built at O249), 3.7 Å into the amorphous Al₂O₃ from the electrode's outer plane at interface 1: O173, 2.5 Å from the defect's centre, with bonds to four Al", "r²SCAN": 0.04, "LAK": 0.04, "PBEsol": 0.01}, {"member": "a vacancy of O (built at O249), 3.7 Å into the amorphous Al₂O₃ from the electrode's outer plane at interface 1: O87, 2.5 Å from the defect's centre, with bonds to three Al", "r²SCAN": -0.13, "LAK": -0.14, "PBEsol": -0.14}, {"member": "a vacancy of O (built at O114), 3.9 Å into the amorphous Al₂O₃ from the electrode's outer plane at interface 2: O156, 1.7 Å from the defect's centre, with bonds to three Al", "note": "With the defect, 8 bonds beyond the defect's own atoms have formed or broken, so the changes include a rearrangement of the stack.", "r²SCAN": 1.31, "LAK": 1.36, "PBEsol": 1.16}, {"member": "a vacancy of O (built at O114), 3.9 Å into the amorphous Al₂O₃ from the electrode's outer plane at interface 2: O256, 2.4 Å from the defect's centre, with bonds to three Al", "note": "With the defect, 8 bonds beyond the defect's own atoms have formed or broken, so the changes include a rearrangement of the stack.", "r²SCAN": 0.96, "LAK": 0.97, "PBEsol": 0.87}, {"member": "a vacancy of O (built at O254), 1.2 Å outside the electrode's outer plane at interface 2: O114, 2.7 Å from the defect's centre, with bonds to three Al", "r²SCAN": 0.02, "LAK": 0.01, "PBEsol": 0.03}, {"member": "a vacancy of O (built at O254), 1.2 Å outside the electrode's outer plane at interface 2: O156, 2.7 Å from the defect's centre, with bonds to three Al and two Mo", "r²SCAN": 0.03, "LAK": -0.05, "PBEsol": 0.09}], "agreement": {"margin": 0.1, "all methods": {"on_each_member's_sign": {"agree": 3, "disagree": 0, "too_close_to_tell": 4}, "on_each_pair's_order": {"agree": 13, "disagree": 0, "too_close_to_tell": 8}}, "LAK against r²SCAN": {"on_each_member's_sign": {"agree": 3, "disagree": 0, "too_close_to_tell": 4}, "on_each_pair's_order": {"agree": 13, "disagree": 0, "too_close_to_tell": 8}, "mean_difference": -0.00571, "mean_absolute_difference_as_percent_of_the_mean_size": 6.3, "mean_absolute_difference_in_changes_between_members_as_percent_of_their_mean_size": 6.9}, "PBEsol against r²SCAN": {"on_each_member's_sign": {"agree": 3, "disagree": 0, "too_close_to_tell": 4}, "on_each_pair's_order": {"agree": 14, "disagree": 0, "too_close_to_tell": 7}, "mean_difference": -0.0314, "mean_absolute_difference_as_percent_of_the_mean_size": 14.1, "mean_absolute_difference_in_changes_between_members_as_percent_of_their_mean_size": 13.3}}}]}